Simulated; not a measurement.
{"formula": "La3Ni4Si2", "space_group": "C2/m", "property": "plasma frequency and Fermi velocity", "method": {"name": "r²SCAN", "program": "The DFT code and BoltzTraP2 26.3.1", "known_error": "In our tests on 28 metals, its plasma frequencies missed the measured ones by 13% in the median and were mostly too high, most of all in the magnets Fe and FeSn, at 1.7 and 2.6 times the measured."}, "notes": ["BoltzTraP2 interpolated the bands from 2378 irreducible k-points. The sums over the Fermi surface are at 300 K, without spin–orbit coupling. The plasma frequency is Drude's, unscreened. All electrons are taken to have one mean free path λ, which isn't calculated. Correlations that make electrons heavier are left out."], "structure": {"cell": {"a": 11.318, "b": 4.048, "c": 8.342, "beta": 112.25}, "sites": [["La", "2a", 0, 0, 0], ["La", "4i", 0.3737, 0, 0.3046], ["Ni", "4i", 0.1696, 0, 0.4386], ["Ni", "4i", 0.2782, 0, 0.9347], ["Si", "4i", 0.3453, 0, 0.6963]], "relaxed_in": "r²SCAN", "starting_structure": "a calculated one from the Alexandria database"}, "values": {"plasma_frequency_eV": 2.69, "rms_fermi_velocity_1e5_m_per_s": 2.59, "resistivity_times_mean_free_path_1e-16_ohm_m2": 19.6, "lowest_plasma_frequency_eV": 1.81, "highest_plasma_frequency_eV": 3.1, "resistivity_times_mean_free_path_along_best_axis_1e-16_ohm_m2": 15.0, "resistivity_times_mean_free_path_along_worst_axis_1e-16_ohm_m2": 37.1}, "ground_state": {"method": "r²SCAN", "program": "dft", "energy_above_hull_meV_per_atom": 37, "magnetic_order": "none"}, "notes_on_the_results": {"notes": ["The plasma frequency is 3.10 eV along b, 2.98 along c and 1.81 normal to the bc plane, with a root mean square of 2.69. On their own k-mesh, these sums have 0.81 states per eV and atom at the Fermi level.", "The resistivity times λ is 15.0 × 10⁻¹⁶ Ω m² along b, 16.9 along c and 37.1 normal to the bc plane, with a harmonic mean of 19.6."]}, "run_times": {"this_property": ["r²SCAN single point with band energies, 8 runs (9 atoms, 240 k-points): from 13 s (bands at 134 k-points) to 33 s (bands at 1,189 k-points) on 16 vCPUs (AMD EPYC), summing to 2.9 min.", "BoltzTraP2, band interpolation and Boltzmann transport, 4 runs (9 atoms, 7 bands): from 4 s (134 irreducible k-points) to 36 s (2,378 irreducible k-points) on 4 vCPUs (AMD EPYC), summing to 51 s.", "Together these used 50 vCPU-minutes."]}}